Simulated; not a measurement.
{"formula": "Tl3Mg2VF9", "space_group": "P-3m1", "property": "electric field gradients and quadrupole couplings", "method": {"name": "r²SCAN+U (U = 1 eV on V)", "program": "dft", "known_error": "In our tests on 74 crystals, none a known magnet or with a U, 83 quadrupole couplings lay typically 10% from the measured ones, but small ones can be far off, and in four salts with nearly degenerate d orbitals Fe's Mössbauer splittings were mostly 1.6 to 3 times too large."}, "notes": ["The gradients are for atoms at rest. Vzz is the tensor's principal value of largest size. A coupling is the size of eQVzz/h, for the isotope's tabulated quadrupole moment Q (Stone, IAEA, INDC(NDS)-0833, 2021). A site's number counts its element's sites in the structure's order.", "Spin–orbit coupling is left out, which can move the gradients at and beside Tl. In our tests it moved some heavy elements' by next to nothing, and Bi's in Bi₂Se₃ by over half.", "We haven't compared a gradient at Tl1 and Tl2 with measurement, so the known error doesn't cover it.", "The gradients are those of the magnetic state, whose order, uneven filling of the orbitals or slight distortion can give a site a gradient or an asymmetry that the structure's symmetry forbids. Where it makes a site's atoms differ, the largest is given. An NQR line leaves out the hyperfine field of that order, which would split it.", "The remaining notes are on the crystal's structure and ground state.", "In our tests on five chlorides and bromides, the gap in r²SCAN with a U was up to 1.5 eV too narrow. We have tested no fluoride, whose gap may be several eV too narrow.", "With spin–orbit coupling a gap in r²SCAN+U is usually too narrow, so it needn't be nearer the real one than the gap without.", "r²SCAN+U can choose the wrong magnetic order, or give one to a crystal that really has none."], "caution": "The crystal's structure or ground state is in some doubt; see the notes after the results.", "structure": {"cell": {"a": 5.815, "c": 7.134}, "sites": [["Tl", "1a", 0, 0, 0], ["Tl", "2d", "1/3", "2/3", 0.3359], ["Mg", "2d", "1/3", "2/3", 0.8393], ["V", "1b", 0, 0, 0.5], ["F", "3e", 0.5, 0, 0], ["F", "6i", 0.1707, 0.8293, 0.673]], "relaxed_in": "r²SCAN+U (U = 1 eV on V)", "starting_structure": "a calculated one from the Alexandria database"}, "values": {"sites": {"Tl1": {"Vzz_1e21_V_per_m2": 0.083, "asymmetry": 0.0}, "Tl2": {"Vzz_1e21_V_per_m2": 0.131, "asymmetry": 0.0}, "Mg": {"Vzz_1e21_V_per_m2": 0.033, "asymmetry": 0.0, "isotope": "25Mg", "quadrupole_coupling_size_MHz": 0.158, "highest_NQR_line_MHz": 0.047}, "V": {"Vzz_1e21_V_per_m2": -0.089, "asymmetry": 0.0, "Vzz_axis": "along c", "isotope": "51V", "quadrupole_coupling_size_MHz": 0.112, "highest_NQR_line_MHz": 0.024}, "F1": {"Vzz_1e21_V_per_m2": 4.68, "asymmetry": 0.01}, "F2": {"Vzz_1e21_V_per_m2": 5.89, "asymmetry": 0.0}}}, "ground_state": {"method": "r²SCAN+U", "program": "dft", "energy_above_hull_meV_per_atom": 7, "magnetic_order": "ferromagnetic", "kind_of_order_is_decided_in_this_method": false}, "notes_on_the_results": {"notes": ["By Löwdin's projections, V's d orbitals hold 3.46 electrons, and dxy + dx²−y² − (dxz + dyz)/2 − dz² is +0.01, with z along the axis of Vzz. These counts move charge from anions to cations, so they compare only between sites with like neighbours, and to about 0.03 electron. A positive imbalance makes Vzz more positive, but uneven p orbitals, which aren't counted, often outweigh it.", "The remaining notes are on the crystal's structure and ground state.", "The magnetic order is undecided, since the lowest states are too close to rank with confidence."]}, "run_times": {"this_property": ["r²SCAN+U single point with electric field gradients (15 atoms, 288 k-points, spin-polarised): 13 s on 16 vCPUs (AMD EPYC).", "r²SCAN+U single point (15 atoms, 288 k-points, spin-polarised): 16 s on 16 vCPUs (AMD EPYC).", "Together these used 7.7 vCPU-minutes."]}}